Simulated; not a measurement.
{"formula": "MnNiSb2", "space_group": "P-3m1", "property": "magnetocrystalline anisotropy and orbital moments", "method": {"name": "r²SCAN with spin–orbit coupling, in the projected form, by second variation, summed by tetrahedra", "program": "dft", "known_error": "On 20 ferromagnetic metals in our tests, given their measured structures and orders, it had the measured easy direction for 16 and the anisotropy constant within a factor of two for 10, but another order can reverse its sign. r²SCAN has no unique form for spins that can tilt. On 60 random magnets with small cells, in the DFT code but with smearing, older PAW data and coarser k-meshes, the spin–orbit part in its multicollinear form, which we trust less, differed from the projected form's by a median of 21%, and had the other sign for 6. In the projected form, second variation came within 10% of self-consistent runs for 56 of the 58 of those that had both."}, "notes": ["The anisotropy is for 0 K, and includes the dipolar energy. We haven't tested the orbital moments against measurements.", "The remaining notes are on the crystal's structure and ground state.", "r²SCAN can give a metal moments that are too large, or that the real one lacks, and can choose the wrong order."], "caution": "Some of these results are doubtful; see the notes after them.", "values": {"anisotropy_constant_MJ_per_m3": -0.065, "anisotropy_energy_meV_per_magnetic_atom": -0.031, "easy_plane_at_right_angles_to": "c", "direction_is_clear_of_the_k_point_error": false, "orbital_moments_μB": {"spins along c": {"Mn": 0.022, "Sb": 0.005}, "spins along a": {"Mn": 0.028, "Sb": 0.006}}}, "structure": {"cell": {"a": 4.053, "c": 5.421}, "sites": [["Mn", "1a", 0, 0, 0], ["Ni", "1b", 0, 0, 0.5], ["Sb", "2d", "1/3", "2/3", 0.2776]], "relaxed_in": "r²SCAN", "starting_structure": "a calculated one from the Materials Project"}, "ground_state": {"method": "r²SCAN", "program": "dft", "energy_above_hull_meV_per_atom": 74, "magnetic_order": "antiferromagnetic"}, "notes_on_the_results": {"notes": ["In the calculated order, spins are parallel out to 4.05 Å, and opposed in all of the Mn–Mn pairs at 5.42 Å and in all at 6.77 Å. The real crystal's pattern can be another.", "Spin–orbit coupling is added to the collinear state by second variation. In r²SCAN the spin moments within atomic spheres are Mn ±3.84, Sb ±0.07 μB.", "The spins come out lying in the plane at right angles to c. Along c they cost 0.0311 meV per magnetic atom more, so K = −0.065 MJ/m³, to within about 0.041 from the k-points and how they are summed. K is too near its error, so which direction is easier isn't settled.", "In meV per magnetic atom, the energy along a less that along c is made of +0.054 from spin–orbit coupling in second variation with smearing, +0.010 from removing the smearing and −0.095 from the dipolar fields between the atoms (without a sample's shape). Half the change in each element's spin–orbit energy is Mn −0.053, Ni −0.078, Sb +0.248. That splits what two elements cause together equally between them, and would add up to the first part if second order were exact. Here the shares add up to +0.117, which is far from it, so they are at best a rough guide to which element causes the anisotropy.", "Orbital moments are means over a site's atoms, projected on orthogonalised (Löwdin) atomic orbitals, in second variation, and positive where parallel to the atom's spin.", "The elements' parts nearly cancel, so second variation may be far off a self-consistent result.", "The dipolar part is summed over the spin density of the run without spin–orbit coupling. It leaves out each atom's field on itself, taking an atom to be all the points that lie nearest to it. With touching spheres as the atoms, it would be −0.098 meV per magnetic atom, in place of −0.095.", "In its projected form, r²SCAN sees the spin density only along the direction that is being tested, so a tilt of the spins away from that direction has no exchange field.", "By the DFT code's own check, second variation's spin–orbit part may be off even in sign, through terms of higher order in the coupling or too coarse a k-mesh.", "The finest k-mesh has 6,561 points. The directions' energies are summed on it by tetrahedra, which have no smearing but converge more slowly with the k-mesh. The density, the spin and orbital moments and the elements' shares have a Gaussian smearing of 0.1 eV. The PAW data and the cutoff, of 528 eV, are the defaults of the DFT code."]}, "run_times": {"this_property": ["r²SCAN single point (8 atoms, 243 k-points, spin-polarised): 23 s on 4 vCPUs (Intel Xeon).", "NumPy and SciPy, dipolar sum over the spin density: 6 s on 4 vCPUs (Intel Xeon).", "r²SCAN single point with force-theorem magnetic anisotropy, continued from the converged state, 2 runs (8 atoms, 243 k-points, spin-polarised): 3.6 min (1,944-point k-mesh for the non-self-consistent bands) and 9.4 min (6,561-point k-mesh for the non-self-consistent bands) on 4 vCPUs (Intel Xeon).", "Together these used 54 vCPU-minutes."]}}